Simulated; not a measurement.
{"formula": "GaTeS3", "space_group": "P2_1/c", "property": "band gap under pressure", "method": {"name": "r²SCAN+rVV10, from cells of slightly less and more volume with the shape and atoms relaxed, at 0 K", "program": "dft", "known_error": "In our tests of r²SCAN on nine mostly stiff crystals without moments, the gap's dE/d ln V was on average 1.0 eV from the measured one and its dE/dP 7 meV per GPa, though a soft crystal's error per GPa can be many times that."}, "notes": ["Its molecules, chains or layers are only weakly bound to one another, so the modulus, and any slope per GPa, is rough.", "The slopes leave out spin–orbit coupling, which can change them."], "caution": "The crystal's structure or ground state is in some doubt; see the notes after the results.", "values": {"gap_slope_with_pressure_meV_per_GPa": -75.2, "gap_slope_with_log_volume_eV": 1.61, "least_direct_gap_slope_with_log_volume_eV": 1.7, "hydrostatic_bulk_modulus_GPa": 21.5}, "structure": {"cell": {"a": 6.898, "b": 11.796, "c": 6.855, "beta": 115.7}, "sites": [["Ga", "4e", 0.0984, 0.2242, 0.4618], ["Te", "4e", 0.2452, 0.5154, 0.6811], ["S", "4e", 0.1262, 0.7401, 0.8815], ["S", "4e", 0.2479, 0.0468, 0.5145], ["S", "4e", 0.38, 0.1484, 0.0781]], "relaxed_in": "r²SCAN+rVV10", "starting_structure": "a calculated one from the Alexandria database"}, "ground_state": {"method": "r²SCAN+rVV10", "program": "dft", "energy_above_hull_meV_per_atom": 53, "band_gap_eV": 0.38, "band_gap_with_spin_orbit_eV": 0.33, "magnetic_order": "none"}, "notes_on_the_results": {"notes": ["With 1% less and more volume (steps of 0.01 in ln V), and the shape and atoms relaxed, the pressure changes by +0.22 and −0.21 GPa, which is a bulk modulus of 21.5 GPa. Each 1% of volume changes a by 0.39%, b by 0.35% and c by 0.28%, and the angles too.", "The r²SCAN+rVV10 gap changes by −15 meV when squeezed and by +18 meV when stretched, so dE/d ln V is 1.61 eV and dE/dP is −75.2 meV per GPa.", "The least direct gap changes by −16 meV when squeezed and by +18 meV when stretched, so its dE/d ln V is 1.70 eV and its dE/dP is −79.1 meV per GPa.", "The remaining notes are on the crystal's structure and ground state.", "In r²SCAN+rVV10, a gap as narrow as this crystal's is often half the real one, or less."]}, "run_times": {"this_property": ["r²SCAN+rVV10 relaxation in a fixed cell, 9 runs (20 atoms, 90 k-points): from 9 s (1 step) to 65 s (7 steps) on 16 vCPUs, summing to 4.3 min.", "r²SCAN+rVV10 single point with band energies, 3 runs (20 atoms, 48 k-points, bands at 38 k-points): 11 to 14 s each on 16 vCPUs (Intel Xeon), summing to 37 s.", "Together these used 79 vCPU-minutes."]}}